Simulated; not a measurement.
{"formula": "Na2Ag2NpTe4", "space_group": "C2/m", "property": "band gap", "method": {"name": "HSE06, without phonons or spin–orbit coupling", "program": "dft", "known_error": "We have no test on such magnets, and in our tests on four magnetic dioxides of actinides HSE06 missed the measured gap by 0.3 eV on average."}, "notes": ["Whether the gap is direct is judged in the zone of the magnetic cell, which is twice as large as the crystal's primitive cell and folds its bands.", "Spin–orbit coupling, which is left out, splits a partly filled f shell, and may change this gap markedly.", "The remaining notes are on the crystal's structure and ground state.", "A partly filled 5f shell has several states in r²SCAN, and a calculation can end in one that is up to 0.1 eV per atom above the lowest, with another gap and another ranking of the magnetic orders.", "The ground state's moments on neptunium are the spins alone, without the orbital moments that spin–orbit coupling brings. The real moments on neptunium, and their order, may be quite different, or they may vanish.", "r²SCAN+rVV10 can choose the wrong magnetic order, or give one to a crystal that really has none."], "caution": "The crystal's structure or ground state is in some doubt; see the notes after the results.", "structure": {"cell": {"a": 15.858, "b": 4.386, "c": 8.135, "beta": 115.06}, "sites": [["Na", "4i", 0.1317, 0, 0.5752], ["Ag", "4i", 0.3131, 0, 0.0063], ["Np", "2a", 0, 0, 0], ["Te", "4i", 0.2107, 0, 0.2311], ["Te", "4i", 0.5023, 0, 0.7367]], "relaxed_in": "r²SCAN+rVV10", "starting_structure": "a calculated one from the Alexandria database"}, "values": {"band_gap_eV": 0.58, "gap_type": "indirect", "least_direct_gap_eV": 0.74, "band_gap_with_spin_orbit_eV": null}, "ground_state": {"method": "r²SCAN+rVV10", "program": "dft", "energy_above_hull_meV_per_atom": 20, "band_gap_eV": 0.27, "band_gap_with_spin_orbit_eV": 0.22, "magnetic_order": "antiferromagnetic"}, "notes_on_the_results": {"notes": ["HSE06 with spin–orbit coupling isn't set up here for magnets. The change that the coupling makes in r²SCAN+rVV10 would leave a gap of 0.53 eV, but what it does to this partly filled shell there needn't hold in HSE06.", "The remaining notes are on the crystal's structure and ground state.", "Against the structure on which the magnetic orders were first compared, the lowest one's relaxation strains the crystal by up to 1.1% and shifts atoms by up to 0.05 Å.", "The ground state's band edges weren't searched for again with spin–orbit coupling, so its gap with that may be too wide."]}, "run_times": {"this_property": ["HSE06 single point with band energies, with its SCF unconverged, 2 runs (18 atoms, 18 k-points, bands at 6 k-points, spin-polarised): 1.7 to 3.0 min each on 32 vCPUs (AMD EPYC).", "PBEsol+U single point, 2 runs (18 atoms, 8 k-points, spin-polarised): 25 s to 12 min each on 4 vCPUs (AMD EPYC).", "PBEsol+U search for the lowest filling of the orbitals (18 atoms, 8 k-points, spin-polarised, light settings): 11 min on 4 vCPUs (AMD EPYC).", "HSE06 single point with band energies, 4 runs (18 atoms, 18 k-points, spin-polarised): from 34 min (bands at 15 k-points) to 47 min (bands at 7 k-points) on 32 vCPUs (AMD EPYC), summing to 2.6 h.", "Together these used 89 vCPU-hours."]}}